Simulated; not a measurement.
{"formula": "C20H22N2O10S2Zn", "space_group": "C2/m", "property": "Bader charges", "method": {"name": "r²SCAN+rVV10, with Bader's analysis of the density", "program": "our DFT code", "known_error": "In our tests on over 100 crystals, our DFT code's and VASP's mean charges of an element differed by 0.01 e in the median, and by about 0.3 e at most, in perchlorates, where our DFT code's match a calculation with all the electrons."}, "notes": ["Sites are numbered by element in the order of the structure's list, and are given only where an element's atoms differ by 0.05 e or more.", "A Bader charge is not an oxidation state: in a salt it's usually smaller, and in an alloy it also counts how the atoms share the space.", "Our own script averages the atoms' charges, and gives any maximum of the density on a bond between two like atoms of a non-metal or metalloid to those atoms.", "The remaining notes are on the crystal's structure and ground state.", "The gap in r²SCAN+rVV10 is typically 20 to 30% too narrow, by our tests."], "values": {"mean_charges_e": {"N": -1.34, "H": 0.28, "Zn": 1.41, "C": 0.09, "O": -1.35, "S": 3.38}, "charges_of_unlike_sites_e": {"H1": 0.1, "H2": 0.1, "H3": 0.09, "H4": 0.06, "H5": 0.07, "H6": 0.06, "H7": 0.11, "H8": 0.64, "H9": 0.63, "C1": 0.0, "C2": 0.56, "C3": 0.54, "C4": 0.02, "C5": -0.01, "C6": -0.03, "C7": -0.02, "C8": -0.19, "C9": 0.01, "C10": 0.0, "O1": -1.42, "O2": -1.26, "O3": -1.4}, "mean_basin_volumes_Å3": {"N": 13.0, "H": 4.7, "Zn": 9.0, "C": 10.2, "O": 17.8, "S": 5.0}}, "structure": {"cell": {"a": 14.845, "b": 6.912, "c": 11.263, "beta": 109.03}, "sites": [["N", "4i", -0.0007, 0, 0.1851], ["H", "4i", 0.1476, 0, 0.8677], ["H", "4i", 0.1465, 0, 0.2585], ["H", "4i", 0.1535, 0, 0.6543], ["H", "4i", 0.1535, 0, 0.4778], ["H", "4i", 0.3026, 0, 0.4322], ["H", "4i", 0.3259, 0, 0.6594], ["H", "4i", 0.4871, 0, 0.8135], ["H", "8j", 0.1143, 0.313, 0.9909], ["H", "8j", 0.1666, 0.2093, 0.1161], ["Zn", "2a", 0, 0, 0], ["C", "4i", 0.0001, 0, 0.5656], ["C", "4i", 0.0821, 0, 0.7885], ["C", "4i", 0.0812, 0, 0.2815], ["C", "4i", 0.0846, 0, 0.6668], ["C", "4i", 0.0846, 0, 0.4053], ["C", "4i", 0.3737, 0, 0.4996], ["C", "4i", 0.3866, 0, 0.6258], ["C", "4i", 0.443, 0, 0.3253], ["C", "4i", 0.4528, 0, 0.4555], ["C", "4i", 0.4787, 0, 0.7143], ["O", "4i", 0.3453, 0, 0.0878], ["O", "8j", 0.1035, 0.2263, 0.0533], ["O", "8j", 0.2206, 0.3245, 0.7721], ["S", "4i", 0.3282, 0, 0.2091]], "relaxed_in": "r²SCAN+rVV10", "starting_structure": "a measured one from the Crystallography Open Database"}, "ground_state": {"method": "r²SCAN+rVV10", "program": "our DFT code", "energy_above_hull_meV_per_atom": 187, "magnetic_order": "none"}, "notes_on_the_results": {"notes": ["The basins leave out 3% of the cell, where the density is under 0.001 electrons per bohr³.", "The remaining notes are on the crystal's structure and ground state.", "Its volume ends 6% smaller and its cell's b ends 7% shorter than in the measured structure from which it began. The calculation leaves out thermal and zero-point expansion."]}, "run_times": {"this_property": ["Our DFT code, r²SCAN+rVV10 single point with Bader charges (57 atoms, 72 k-points): 29 s on 16 vCPUs (AMD EPYC)."]}}